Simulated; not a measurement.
{"formula": "SrRh2Ga3", "space_group": "P6/mmm", "property": "relaxed structure and formation energy", "method": {"name": "r²SCAN", "program": "dft", "known_error": "On alloys and other crystals with few anions or none in our tests, it missed measured formation enthalpies by 0.05 eV per atom and volumes by 1.5% on average. Its competing phases and elements may have used any of our builds. Put on one zero, their energies agreed within 0.13 meV per atom in nine of ten, but about one magnetic run in fifty ended in another state."}, "notes": ["A learned potential took the relaxation's first steps, and DFT finished it. No distortion of lower symmetry was looked for, except any that an order of spins or orbitals brings, so the crystal may be unstable against one.", "The hull is built from a list of measured and predicted phases of these elements, in the same method. Most of those were relaxed by a learned potential and then loosely by DFT, which in a few left the potential's cell as it was.", "In our tests the cohesive energies of 22 transition metals missed by 0.4 eV per atom on average, and a compound carries its elements' errors in proportion.", "The states at the Fermi level are averaged over about 0.1 eV.", "The formation energy is relative to fcc Sr (ferromagnetic in r²SCAN, unlike the real metal; the moments lower that metal by about 8 meV per Sr atom), fcc Rh and α-Ga."], "structure": {"cell": {"a": 5.633, "c": 3.972}, "sites": [["Sr", "1a", 0, 0, 0], ["Rh", "2c", "1/3", "2/3", 0], ["Ga", "3g", 0.5, 0, 0.5]], "relaxed_in": "r²SCAN", "before_relaxation": {"source": "a calculated one from the Alexandria database", "space_group": "P6/mmm", "cell": {"a": 5.674, "c": 4.023}, "sites": [["Sr", "1a", 0, 0, 0], ["Rh", "2c", "1/3", "2/3", 0], ["Ga", "3g", 0.5, 0, 0.5]]}}, "values": {"formation_energy_eV_per_atom": -0.629, "energy_above_hull_meV_per_atom": 108, "cohesive_energy_eV_per_atom": 4.16, "band_gap_eV": 0.0, "states_at_fermi_level_per_eV_per_atom": 0.51, "unenhanced_sommerfeld_coefficient_mJ_per_K2_per_mol_of_atoms": 1.21, "density_g_per_cm3": 7.65, "volume_Å3_per_atom": 18.19, "magnetic_order": "none", "dimensions_of_bonding": 3, "is_polar": false, "nearest_neighbours_Å": {"Rh–Ga": 2.57, "Sr–Rh": 3.25}, "neighbours": {"Sr": "6 Rh at 3.25 Å, 12 Ga at 3.45 Å and 2 Sr at 3.97 Å", "Rh": "6 Ga at 2.57 Å, 3 Sr at 3.25 Å and 3 Rh at 3.25 Å", "Ga": "4 Rh at 2.57 Å, 4 Ga at 2.82 Å and 4 Sr at 3.45 Å [distorted icosahedron]"}, "lowest_mixture_of_other_formulas": [{"formula": "SrRh2Ga2", "space_group": "Fddd", "share_of_atoms": 0.417, "formation_energy_eV_per_atom": -0.768, "structure_is_from": "the Materials Project"}, {"formula": "RhGa", "space_group": "Pm-3m", "share_of_atoms": 0.333, "formation_energy_eV_per_atom": -0.727, "structure_is_from": "the Materials Project"}, {"formula": "SrGa2", "space_group": "P6/mmm", "share_of_atoms": 0.25, "formation_energy_eV_per_atom": -0.602, "structure_is_from": "the Materials Project"}], "energy_above_that_mixture_meV_per_atom": 85}, "notes_on_the_results": {"notes": ["The crystal lies 108 meV per atom above another structure of this formula, one from OQMD in space group Cmcm. That structure has a formation energy of −0.736 eV per atom and 18.7 Å³ per atom, and is listed with 12 atoms in its primitive cell. On its own mesh of k-points, that structure's gap is zero in r²SCAN.", "No lower state came from starting with parallel or opposed spins. The first, coarse run had moments, which died in the relaxation."]}, "run_times": {"relaxation_and_ground_state": ["The learned potential PET-MAD, first guess at the structure, which DFT may not use (6 atoms): 17 s on 4 vCPUs (AMD EPYC).", "r²SCAN single point, 12 runs: from 7 s (6 atoms, 441 k-points, spin-polarised, light settings) to 20 s (12 atoms, 245 k-points, spin-polarised, light settings) on 4 vCPUs, summing to 2.2 min.", "r²SCAN single point, 2 runs (12 atoms, spin-polarised, light settings): 11 s (240 k-points) and 15 s (216 k-points) on 16 vCPUs (Intel Xeon).", "r²SCAN relaxation, 2 runs (6 atoms, 490 k-points, spin-polarised, 6 steps): 8 to 12 s each on 16 vCPUs (Intel Xeon).", "r²SCAN single point with band energies (6 atoms, 490 k-points, bands at 185 k-points): 17 s on 4 vCPUs (Intel Xeon).", "Together these used 23 vCPU-minutes."]}}